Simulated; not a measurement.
{"material": "amorphous Ga₂₉Sn₂₈In₂₂Zn₂₁ oxide", "nominal_atomic_percent": {"Ga": 11.44, "In": 8.68, "O": 60.55, "Sn": 11.05, "Zn": 8.28}, "how_its_cells_were_made": "The learned potential PET-MAD-S 1.6 cooled 6 melts of about 99 atoms (starting temperature 3300 to 4000 K) at 75 to 220 K/ps, with its pressure corrected to DFT's, to 45% of their starting temperature, and then to 300 K in a few ps. VASP, in r²SCAN+rVV10 without spin, then relaxed each glass's atoms and volume at 0 K. Springs kept the hot anions from pairing. So fast a quench leaves more disorder than a real glass has, and the composition may really crystallise or unmix.", "cell": "Number 3 of 6. One cell's values scatter about the glass's.", "atoms_in_the_cell": {"Ga": 11, "In": 9, "O": 61, "Sn": 11, "Zn": 9}, "structure": {"method": "A learned potential's quench, last relaxed in r²SCAN+rVV10 by our DFT code.", "cubic_cell_side_angstrom": 10.828, "positions_angstrom": {"Ga": [[2.78, 2.65, 0.49], [7.02, 0.46, 4.3], [7.01, 2.39, 6.6], [9.52, 1.75, 2.65], [0.52, 4.1, 1.61], [1.97, 7.69, 5.97], [4.16, 5.73, 5.79], [8.69, 5.97, 1.39], [1.26, 10.59, 2.28], [9.5, 8.26, 5.73], [3.56, 8.22, 3.52]], "In": [[9.03, 4.0, 4.53], [5.51, 1.91, 9.95], [6.16, 3.5, 2.08], [10.24, 0.62, 10.48], [0.64, 7.87, 0.38], [4.12, 0.59, 2.25], [4.34, 10.13, 6.44], [2.18, 1.66, 8.04], [0.28, 9.74, 8.21]], "O": [[1.09, 0.45, 6.71], [4.57, 2.39, 1.14], [6.22, 9.9, 5.48], [3.49, 2.54, 9.51], [6.02, 7.72, 10.7], [0.37, 7.89, 5.06], [8.48, 7.77, 1.08], [2.3, 0.91, 1.08], [8.43, 8.5, 4.22], [1.11, 3.41, 10.78], [7.41, 4.85, 0.76], [1.49, 8.24, 7.64], [1.49, 3.65, 8.12], [5.97, 1.91, 5.13], [7.71, 6.39, 9.23], [6.59, 1.5, 8.13], [4.24, 6.0, 9.14], [10.6, 5.34, 5.1], [10.11, 8.43, 9.59], [0.02, 8.08, 2.37], [7.05, 2.12, 0.52], [7.77, 4.09, 6.36], [3.11, 6.36, 4.36], [1.27, 5.67, 2.39], [4.74, 4.14, 3.71], [8.31, 6.99, 6.36], [7.1, 9.15, 8.51], [7.9, 2.84, 3.21], [10.55, 5.64, 7.7], [10.58, 3.32, 3.1], [9.62, 0.83, 8.44], [5.95, 3.95, 9.28], [4.97, 5.25, 1.23], [6.02, 0.16, 2.74], [9.74, 2.17, 0.85], [8.97, 5.79, 3.18], [5.48, 7.97, 3.42], [3.4, 7.2, 1.94], [0.28, 0.81, 3.43], [4.06, 8.92, 8.13], [0.05, 10.03, 1.01], [2.42, 8.61, 10.41], [3.84, 1.28, 6.81], [2.51, 6.06, 6.82], [4.81, 10.77, 10.52], [8.52, 0.16, 2.93], [3.25, 1.38, 3.96], [10.21, 5.3, 0.55], [9.22, 3.95, 9.07], [2.22, 3.53, 5.18], [4.55, 4.08, 6.56], [5.54, 6.83, 6.16], [1.32, 0.31, 9.43], [1.44, 6.28, 9.92], [2.38, 3.52, 2.14], [10.37, 2.94, 5.99], [8.24, 10.37, 10.63], [9.66, 9.78, 6.66], [2.85, 9.72, 2.64], [8.24, 1.21, 5.66], [3.2, 8.84, 5.26]], "Sn": [[5.97, 5.68, 10.24], [8.53, 5.41, 7.69], [2.83, 7.38, 8.87], [4.1, 2.67, 5.18], [0.96, 4.48, 6.4], [8.12, 8.35, 10.02], [10.82, 6.55, 3.57], [6.67, 7.95, 5.06], [10.06, 1.01, 6.41], [0.26, 4.72, 9.49], [3.34, 5.26, 2.6]], "Zn": [[8.4, 3.27, 10.65], [4.11, 4.15, 8.45], [1.48, 2.34, 3.8], [5.3, 7.44, 1.59], [9.21, 9.2, 2.41], [2.88, 10.45, 10.45], [7.82, 0.09, 8.54], [7.26, 0.32, 1.28], [5.39, 9.25, 9.47]]}}, "density": {"method": "The volume that VASP's r²SCAN+rVV10 gave after the learned potential's quench.", "known_error": "It was 4% from the measured density (root mean square) in 45 oxide glasses and dense films.", "g_per_cm3": 6.11}, "thermal_conductivity": {"method": "Calculated by the harmonic theory of Allen and Feldman, in r²SCAN+rVV10 without spin, by our plane-wave PAW DFT code. That relaxed the cell's atoms again at its volume, to 0.003 eV/Å, and found its force constants by perturbation theory, at 500 eV and Γ. They were interpolated to 4×4×4 wavevectors, with the long-ranged forces of the Born charges. A mode's diffusivity sums its couplings to the others by the heat flux, and we gave that sum's delta function a Gaussian's standard deviation of 1 meV, which is four spacings of the lower half of the modes. The modes have Bose–Einstein statistics, and the structure is frozen at every temperature. Anharmonicity, the long free paths of sound waves, any electrons' heat and a film's interfaces are left out.", "known_error": "It usually reads low, and it failed its check on films. For about 55 bulk oxide glasses at room temperature, it gave a median 0.8 of the measured value, and 0.65 to 1.1 for eight in ten. About a quarter of those were measured as diffusivities, which we multiplied by our own heat capacities. For 19 oxide and nitride films the median was 0.8 too, but that range was 0.5 to 1.6, and it predicted the changes between one laboratory's films no better than assuming none. In–Zn and In–Ga–Zn oxides read 0.45 to 0.75, and no oxide of Hf or Zr could be checked. Other temperatures are nearly unchecked, and the cold values can be much lower still, as Si₃N₄'s was at 100 K.", "at_300_k_w_per_m_k": 0.783, "along_x_y_and_z_at_300_k_w_per_m_k": [0.805, 0.762, 0.782], "by_temperature_w_per_m_k": {"100 K": 0.442, "150 K": 0.581, "200 K": 0.674, "250 K": 0.738, "300 K": 0.783, "400 K": 0.837, "500 K": 0.867, "600 K": 0.885}}, "dielectric_response": {"method": "Perturbation theory in r²SCAN+rVV10 by our DFT code, on a shifted 2×2×2 mesh, with the ions' part from the harmonic modes at Γ. One soft mode can dominate that part in a cell.", "known_error": "These weren't themselves checked against measurements. In 356 oxide cells both constants were a median 2% above those of a method in VASP, whose static constant erred by about 25% against measured oxides. That one was 1.6 to 1.8 times too high for five of nine films with much La or Zr, and only 0.4 to 0.6 of the four highest measured constants, those of Nb₂O₅, SrTa₂O₆, LaLuO₃ and a bismuth borate.", "electronic_dielectric_constant": 4.15, "static_dielectric_constant": 13.5, "mean_born_charges_e": {"Ga": 3.0, "In": 3.26, "O": -2.05, "Sn": 3.99, "Zn": 2.13}}, "notes_on_the_results": {"remarks": ["1 of the 6 melts showed Bragg peaks at first, and ended amorphous only when cooled again, faster."]}, "run_times": ["r²SCAN+rVV10 relaxation, perturbation theory with a field and Allen–Feldman sums in our DFT code (101 atoms): 791 s on 16 vCPUs (AMD EPYC)."]}